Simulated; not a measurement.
{"formula": "Mg3HgTe4", "space_group": "P-43m", "property": "shifts of the vibrations at Γ with pressure", "method": {"name": "harmonic modes at Γ, from force constants by displacements in r²SCAN+rVV10, in cells with 2% less and more volume, with the shape and atoms relaxed", "program": "The DFT code, with our own scripts for the modes and their slopes", "known_error": "In our tests on 14 insulators without moments, half of 62 measured slopes, all under 10 cm⁻¹ per GPa, were met within 0.4, and nine in ten within 1.1."}, "notes": ["A Grüneisen parameter is −d ln ν/d ln V, and a slope is that times the frequency over the bulk modulus, both at zero pressure and 0 K.", "Under 50 cm⁻¹ neither a Grüneisen parameter nor a slope counts as a value, since a small error in the forces can change them much.", "In our tests, two codes' Grüneisen parameters differed by up to 0.15 for lines above 170 cm⁻¹, and mostly by up to 0.4 for those from 90 to 150, and none under 90 was compared. For a line near 90 cm⁻¹ that pressure softens fast, they were −5.9 and −4.4.", "Polar modes are taken at their transverse frequencies.", "The values leave out spin–orbit coupling.", "The remaining notes are on the crystal's structure and ground state.", "The gap in r²SCAN+rVV10 is typically 20 to 30% too narrow, by our tests.", "With spin–orbit coupling a gap in r²SCAN+rVV10 is usually too narrow, so it needn't be nearer the real one than the gap without."], "values": {"highest_mode_slope_cm-1_per_GPa": 8.6, "highest_mode_gruneisen_parameter": 1.26, "least_gruneisen_parameter_of_modes_from_50_cm-1": -2.5, "modes": [{"frequency_cm-1": 31, "symmetry": "T2", "allowed_in": "Raman and infrared", "gruneisen_parameter": null, "slope_cm-1_per_GPa": null, "kinetic_energy_and_motion": "Te 48%, Hg 43%"}, {"frequency_cm-1": 55, "symmetry": "T1", "allowed_in": "neither Raman nor infrared", "gruneisen_parameter": -2.5, "slope_cm-1_per_GPa": -3.4, "kinetic_energy_and_motion": "Te 82%, Mg 18%"}, {"frequency_cm-1": 118, "symmetry": "T2", "allowed_in": "Raman and infrared", "gruneisen_parameter": 1.7, "slope_cm-1_per_GPa": 5.0, "kinetic_energy_and_motion": "Te 68%, Hg 31%; stretches Hg–Te"}, {"frequency_cm-1": 124, "symmetry": "E", "allowed_in": "Raman", "gruneisen_parameter": 1.2, "slope_cm-1_per_GPa": 3.8, "kinetic_energy_and_motion": "Te 100%"}, {"frequency_cm-1": 126, "symmetry": "A1", "allowed_in": "Raman", "gruneisen_parameter": 1.4, "slope_cm-1_per_GPa": 4.3, "kinetic_energy_and_motion": "Te 100%; stretches Hg–Te"}, {"frequency_cm-1": 234, "symmetry": "T1", "allowed_in": "neither Raman nor infrared", "gruneisen_parameter": 1.95, "slope_cm-1_per_GPa": 11.5, "kinetic_energy_and_motion": "Mg 82%, Te 18%; stretches Mg–Te"}, {"frequency_cm-1": 247, "symmetry": "T2", "allowed_in": "Raman and infrared", "gruneisen_parameter": 1.67, "slope_cm-1_per_GPa": 10.4, "kinetic_energy_and_motion": "Mg 84%, Te 16%; stretches Mg–Te"}, {"frequency_cm-1": 271, "symmetry": "T2", "allowed_in": "Raman and infrared", "gruneisen_parameter": 1.26, "slope_cm-1_per_GPa": 8.6, "kinetic_energy_and_motion": "Mg 97%; stretches Mg–Te"}], "bulk_modulus_GPa": 40}, "structure": {"cell": {"a": 6.459}, "sites": [["Mg", "3c", 0, 0.5, 0.5], ["Hg", "1a", 0, 0, 0], ["Te", "4e", 0.2538, 0.2538, 0.2538]], "relaxed_in": "r²SCAN+rVV10", "starting_structure": "a calculated one, made by putting other elements into a structure from the Materials Project or the Crystallography Open Database and relaxing it with the learned potential PET-OMat"}, "ground_state": {"method": "r²SCAN+rVV10", "program": "dft", "energy_above_hull_meV_per_atom": 10, "magnetic_order": "none"}, "notes_on_the_results": {"notes": ["A separate calculation of its harmonic spectrum, by frozen waves, found no imaginary mode at its own wavevectors."]}, "run_times": {"this_property": ["r²SCAN+rVV10 relaxation in a fixed cell, 3 runs (8 atoms, 128 k-points): from 17 s (2 steps) to 21 s (3 steps) on 4 vCPUs (AMD EPYC), summing to 58 s.", "r²SCAN+rVV10 finite-difference Γ-point phonons with their ground state, 3 runs (8 atoms, 54 k-points): 22 to 24 s each on 16 vCPUs (AMD EPYC), summing to 69 s.", "Together these used 22 vCPU-minutes."]}}